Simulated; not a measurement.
{"formula": "CsSb(PO4)2", "space_group": "P-3", "property": "Seebeck coefficient against doping and temperature", "of": {"carriers": "electrons"}, "method": {"name": "Boltzmann equation at a constant relaxation time, on r²SCAN's bands with spin–orbit coupling", "program": "The DFT code and BoltzTraP2 26.3.1", "known_error": "In our only tests with gaps over 1 eV in r²SCAN, on three oxides and TiCoSb, whose gaps reach 2.2 eV, it fell short of all 14 measured coefficients, typically by a third. Our checks add no k-points between the lines that a note describes, so a value can occasionally be off by several times what they show, above all where many bands cross near an edge, as in a supercell."}, "notes": ["Each mass is that of one parabolic band with as many electrons and the same conductivity or Seebeck coefficient.", "The values without an axis are for grains of all orientations side by side.", "While one sign of carrier conducts, the coefficient depends on how the relaxation time changes with energy, and not on its length. The second set of values has scattering in proportion to the density of states, which in doped crystals missed measurements by more, nearly always falling short, and sometimes had the wrong sign.", "The highest power factor is sought among the dopings of 10¹⁷ to 10²¹ per cm³ that give the coefficient the carriers' own sign, and leave the Fermi level within 0.5 eV of the gap.", "Doping only moves the Fermi level in the static crystal's bands, which is crude at 10²¹ per cm³. Phonon drag and polarons are left out, and whether the crystal can be so doped or so heated isn't calculated.", "The remaining notes are on the crystal's structure and ground state.", "The gap in r²SCAN is typically 20 to 30% too narrow, by our tests."], "values": {"net_doping_per_cm3": [1e+18, 1e+19, 1e+20, 1e+21], "seebeck_coefficient_microvolt_per_K": {"300 K": [-507, -312, -137, -27], "600 K": [-601, -403, -213, -52], "900 K": [-649, -450, -255, -74]}, "seebeck_coefficient_with_scattering_by_density_of_states_microvolt_per_K": {"300 K": [-448, -253, -82, -6], "600 K": [-539, -342, -154, -15], "900 K": [-593, -395, -202, -31]}, "seebeck_coefficient_by_axis_microvolt_per_K": {"a": {"300 K": [-513, -318, -145, -30], "600 K": [-610, -412, -221, -56], "900 K": [-656, -458, -262, -78]}, "c": {"300 K": [-482, -285, -99, 63], "600 K": [-544, -345, -147, 62], "900 K": [-580, -382, -182, 30]}}, "conductivity_over_relaxation_time_1e18_per_ohm_m_s": {"300 K": [0.024, 0.23, 2.1, 12], "600 K": [0.019, 0.18, 1.7, 11], "900 K": [0.014, 0.14, 1.4, 8.9]}, "conductivity_over_relaxation_time_by_axis_1e18_per_ohm_m_s": {"a": {"300 K": [0.029, 0.29, 2.7, 18], "600 K": [0.024, 0.24, 2.3, 16], "900 K": [0.019, 0.19, 1.9, 13]}, "c": {"300 K": [0.013, 0.13, 1.0, 0.97], "600 K": [0.0074, 0.073, 0.6, 1.0], "900 K": [0.0043, 0.042, 0.36, 0.98]}}, "fermi_level_above_the_conduction_band_bottom_eV": {"300 K": [-0.09, -0.03, 0.05, 0.24], "600 K": [-0.24, -0.12, 0.01, 0.22], "900 K": [-0.42, -0.24, -0.05, 0.2]}, "conductivity_mass_in_electron_masses": {"300 K": [1.2, 1.2, 1.3, 2.3], "600 K": [1.5, 1.5, 1.6, 2.6], "900 K": [2.0, 2.0, 2.1, 3.2]}, "seebeck_mass_in_electron_masses": {"300 K": [1.1, 1.1, 1.2, 0.91], "600 K": [1.1, 1.1, 1.2, 0.89], "900 K": [1.1, 1.1, 1.1, 0.85]}, "highest_power_factor_over_relaxation_time_1e10_W_per_m_K2_s": {"300 K": 4.0, "600 K": 8.3, "900 K": 10}, "doping_at_that_power_factor_per_cm3": {"300 K": 9e+19, "600 K": 2e+20, "900 K": 2e+20}, "seebeck_coefficient_at_that_power_factor_microvolt_per_K": {"300 K": -145, "600 K": -166, "900 K": -183}, "gap_of_these_bands_eV": 4.09}, "structure": {"cell": {"a": 4.851, "c": 9.269}, "sites": [["Cs", "1a", 0, 0, 0], ["Sb", "1b", 0, 0, 0.5], ["P", "2d", "1/3", "2/3", 0.3123], ["O", "2d", "1/3", "2/3", 0.1528], ["O", "6g", 0.0551, 0.3498, 0.3745]], "relaxed_in": "r²SCAN", "starting_structure": "a measured one from the Crystallography Open Database"}, "ground_state": {"method": "r²SCAN", "program": "dft", "energy_above_hull_meV_per_atom": 0, "magnetic_order": "none"}, "notes_on_the_results": {"notes": ["The bands have a gap of 4.09 eV, against a gap of 4.10 eV without spin–orbit coupling.", "Within 0.3 eV of their bottom, the conduction bands have minima at Γ (one valley).", "The sums count the calculated bands' states within 1.2 eV of the band edges, with BoltzTraP2's limit on the Fermi function's argument (fd._FD_XMAX) set to 60. For the second set, our script finds the mean squared velocity at each energy in bins of 0.005 meV, on up to eight randomly shifted k-meshes.", "BoltzTraP2 interpolated the bands from 283 k-points that symmetry leaves distinct, and misses further points near the edges by about 1 meV. The crystal's lattice planes lie up to 9.3 Å apart, so each k-point near a band edge was put on a line of 12 across the zone, at right angles to those planes. As a check, the sums were repeated with lines of half as many, and with a Fourier series that is smoother from one line to the next, each time with other random shifts. That changes the given tables of Seebeck coefficients and conductivities by 1% or less, with a coefficient's size taken as at least 86 μV/K and at most 500."]}, "run_times": {"this_property": ["r²SCAN+SOC single point with band energies, 2 runs (12 atoms, 75 k-points): 15 s (bands at 44 k-points) and 15 s (bands at 72 k-points) on 16 vCPUs (AMD EPYC).", "r²SCAN+SOC single point with band energies (12 atoms, 75 k-points, bands at 205 k-points): 64 s on 16 vCPUs (Intel Xeon).", "BoltzTraP2, band interpolation and Boltzmann transport, 3 runs (12 atoms, 7 bands): from 12 s (142 irreducible k-points) to 17 s (283 irreducible k-points) on 4 vCPUs (AMD EPYC), summing to 42 s.", "BoltzTraP2, band interpolation and search for valleys (12 atoms, 7 bands, 84 irreducible k-points): 2 s on 4 vCPUs (Intel Xeon).", "Together these used 28 vCPU-minutes."]}}